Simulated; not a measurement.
{"formula": "Ti4GeC2Sb", "space_group": "P-6m2", "property": "electric field gradients and quadrupole couplings", "method": {"name": "r²SCAN", "program": "dft", "known_error": "In our tests on 74 crystals, 83 quadrupole couplings of various elements lay typically 10% from the measured ones, and within 25% four times in five, though small ones can be far off."}, "notes": ["The gradients are for atoms at rest. Vzz is the tensor's principal value of largest size. A coupling is the size of eQVzz/h, for the isotope's tabulated quadrupole moment Q (Stone, IAEA, INDC(NDS)-0833, 2021). A site's number counts its element's sites in the structure's order.", "Spin–orbit coupling is left out, which can move the gradients at and beside Sb. In our tests it moved some heavy elements' by next to nothing, and Bi's in Bi₂Se₃ by over half."], "caution": "Some of these results are doubtful; see the notes after them.", "values": {"sites": {"Ti1": {"Vzz_1e21_V_per_m2": 2.02, "asymmetry": 0.0, "isotope": "49Ti", "quadrupole_coupling_size_MHz": 12.0, "highest_NQR_line_MHz": 2.58}, "Ti2": {"Vzz_1e21_V_per_m2": 0.94, "asymmetry": 0.0, "isotope": "49Ti", "quadrupole_coupling_size_MHz": 5.62, "highest_NQR_line_MHz": 1.2}, "Ge": {"Vzz_1e21_V_per_m2": -21.4, "asymmetry": 0.0, "isotope": "73Ge", "quadrupole_coupling_size_MHz": 101, "highest_NQR_line_MHz": 16.9}, "C": {"Vzz_1e21_V_per_m2": 0.13, "asymmetry": 0.0}, "Sb": {"Vzz_1e21_V_per_m2": -26.1, "asymmetry": 0.0, "Vzz_axis": "along c", "isotope": "121Sb", "quadrupole_coupling_size_MHz": 343, "highest_NQR_line_MHz": 103}}}, "structure": {"cell": {"a": 3.16, "c": 13.049}, "sites": [["Ti", "2g", 0, 0, 0.3289], ["Ti", "2h", "1/3", "2/3", 0.1569], ["Ge", "1a", 0, 0, 0], ["C", "2i", "2/3", "1/3", 0.2436], ["Sb", "1d", "1/3", "2/3", 0.5]], "relaxed_in": "r²SCAN", "starting_structure": "a calculated one from the Open Quantum Materials Database"}, "ground_state": {"method": "r²SCAN", "program": "dft", "energy_above_hull_meV_per_atom": 44, "magnetic_order": "none"}, "notes_on_the_results": {"notes": ["By Löwdin's projections, Sb's p orbital along the axis of Vzz holds 1.40 electrons, and the two across it 1.10 each on average. These counts move charge from anions to cations, so they compare only between sites with like neighbours, and to about 0.03 electron. In our tests such counts followed large changes of a gradient, but not always those of about 10%.", "At Ti1, Ti2, Ge and C, a coarser mesh of k-points may change the gradient by up to a quarter, or by 0.04 × 10²¹ V/m² where it is small."]}, "run_times": {"this_property": ["r²SCAN single point with electric field gradients (8 atoms, 4,732 k-points): 16 s on 16 vCPUs (AMD EPYC).", "r²SCAN single point with electric field gradients (8 atoms, 2,000 k-points): 13 s on 4 vCPUs (AMD EPYC).", "r²SCAN single point (8 atoms, 1,024 k-points): 13 s on 4 vCPUs (AMD EPYC).", "Together these used 6.0 vCPU-minutes."]}}